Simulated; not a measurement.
{"formula": "CdGeN2", "space_group": "Pna2_1", "property": "point defect", "of": {"defect": "N on Cd's site"}, "method": {"name": "r²SCAN supercell at one k-point, searched from several starting structures in PBEsol, corrected for its size, and set against HSE06's band edges", "program": "VASP 6.6.1, with our DFT code for the band edges and the permittivity, and pydefect 0.10.1 for the correction", "known_error": "This sort of defect wasn't checked systematically, but donors' levels deeper than 0.1 eV were 0.4 eV from measured ones on average, and anion vacancies' 0.6 eV; formation energies were 0.5 eV off for Schottky and Frenkel pairs, nearly all in halides, and a like calculation of neutral oxygen vacancies was 0.8 eV off."}, "notes": ["Charges from +3 to −3 were calculated, in a supercell of 64 atoms whose images lie 10.4 Å apart. There, at one mean-value k-point, away from Γ, VASP relaxed 31 defect structures with PBEsol, and then, with r²SCAN, the best at each charge that the defect held. A relaxation stops, often at its first step in the second functional, once it is predicted to gain under 4 meV more in the first or 8 meV in the second, and that gain is counted. One that runs out of steps may have up to 50 meV left. The size correction (after Kumagai and Oba) uses a static permittivity of 10.8 to 11.9 by axis.", "Only the nearest neighbours are listed, so longer bonds may be left out.", "The remaining notes are on the crystal's structure and ground state.", "The gap in r²SCAN is typically 20 to 30% too narrow, by our tests."], "caution": "Some of these results are doubtful; see the notes after them.", "structure": {"cell": {"a": 5.613, "b": 6.891, "c": 5.425}, "sites": [["Cd", "4a", 0.0789, 0.1236, 0], ["Ge", "4a", 0.0662, 0.6254, 0.0033], ["N", "4a", 0.0475, 0.5928, 0.3435], ["N", "4a", 0.1143, 0.1576, 0.4151]], "relaxed_in": "r²SCAN", "starting_structure": "a calculated one from the Materials Project"}, "values": {"host_band_gap_eV": 2.27, "stable_charges": null, "transition_levels": [{"charges": "+3/+2", "above_valence_band_eV": null, "below_conduction_band_eV": null}, {"charges": "+2/+1", "above_valence_band_eV": null, "below_conduction_band_eV": null}, {"charges": "+1/0", "above_valence_band_eV": null, "below_conduction_band_eV": null}], "formation_energy_with_fermi_level_at_valence_band_top_eV": {"+3": 2.66, "+2": null, "+1": null, "0": 5.26, "-1": 7.54, "-2": 10.26}, "formation_energy_with_fermi_level_in_mid_gap_eV": null, "growth_for_these_energies": {"chemical_potentials_from_elements_at_0_K_eV": {"N": -0.06, "Cd": 0.0}, "in_equilibrium_with": ["elemental Cd", "solid Ge₃N₄ from the Materials Project"]}, "unpaired_electrons": {"+3": 0, "+2": 1, "+1": 0, "0": 1}}, "ground_state": {"method": "r²SCAN", "program": "our DFT code", "energy_above_hull_meV_per_atom": 0, "magnetic_order": "none"}, "notes_on_the_results": {"notes": ["Aligned by the mean electrostatic potential, HSE06's valence-band top lies 0.56 eV below r²SCAN's, and its conduction-band bottom 0.22 eV above r²SCAN's, whose gap is 1.48 eV with the supercell's settings. Unless it is said below, a deep level stays put while those edges move, so its depth changes by that edge's shift.", "No negative state was found to be stable in the gap (though the crossing (0/−1) lies only 0.01 eV inside the conduction band).", "At a charge of +3, it has 2 N at 1.16 to 1.22 Å, where Cd had 4 N at 2.25 to 2.27 Å (of which 2 N are now 2.88 to 3.08 Å away), and lies 1.0 Å off the site, and one N atom has moved 1.2 Å towards the defect's site. At a charge of +2, with one unpaired electron and 55% of the atoms' spin on one N, it has 2 N at 1.29 to 1.35 Å, where Cd had 4 N at 2.25 to 2.27 Å (of which 2 N are now 2.61 to 3.07 Å away), and lies 0.8 Å off the site, and one N atom has moved 0.8 Å towards the defect's site. At a charge of +1, it has 2 N at 1.33 to 1.37 Å, where Cd had 4 N at 2.25 to 2.27 Å (of which 2 N are now 2.87 to 3.05 Å away), and lies 0.8 Å off the site, and one N atom has moved 0.8 Å towards the defect's site. At a charge of 0, with one unpaired electron and 62% of the atoms' spin on one N, it has 1 N at 1.19 Å, where Cd had 4 N at 2.25 to 2.27 Å (of which 3 N are now 2.81 to 3.30 Å away), and lies 1.5 Å off the site.", "By these energies the crystal can't form from N₂ at 1000 K and 1 bar (−1.03 eV for N), so the growth that needs the least of that gas is taken, whether or not it is the best.", "The following capture's numbers are only for information, and aren't settled, since the energy of one of its two charges isn't. At a charge of +1 the defect can capture an electron from the conduction-band bottom, which frees 1.17 eV. The atoms then rearrange, by 9.9 amu^½ Å in mass-weighted distance, and give 1.40 eV to phonons, which is more than that, so it gives off no light. Of that relaxation, 0.15 eV is the correction for the cell's size, mostly for the ions' polarisation beyond it. The motion and its forces are only those within the cell. An atom moves by 1.5 Å or more, so that distance is too long if a like site lies nearer. By the forces that set off that motion, the phonons' mean energy is 48 meV, and so the Huang–Rhys factor is 29. The two states' parabolas cross 0.01 eV up, which is the classical barrier to capture without light. Any error in HSE06's gap passes into these energies.", "A separate search, for the crystal's doping limits, found this defect lower, with a formation energy at the valence-band top of 3.02 eV at a charge of +2 and 3.61 eV at +1. So which charges are stable isn't settled, nor is any level or energy that this undercuts.", "These numbers aren't settled, and are only for information. The charges that came out stable are +3, +2, +1 and 0. With the Fermi level at the valence-band top, the formation energy came out at 3.40 eV at a charge of +2 and 4.17 eV at +1. Counted from the valence-band top, the runs put the level (+3/+2) at 0.74 eV, the level (+2/+1) at 0.77 eV and the level (+1/0) at 1.09 eV. In mid-gap the formation energy came out at 5.26 eV.", "With the Fermi level at the valence-band top, the formation energy is 14.19 eV at a charge of −3. By these runs that charge is never stable, and in a larger cell the defect may not keep it."]}, "run_times": {"this_property": ["Our DFT code, r²SCAN single point (16 atoms, 48 k-points): 8 s on 4 vCPUs (Intel Xeon 6975P-C).", "Our DFT code, HSE06 single point with band energies (16 atoms, 90 k-points, bands at 1 k-point): 1.9 min on 16 vCPUs (AMD EPYC).", "Our DFT code, r²SCAN single point with band energies (16 atoms, 108 k-points, bands at 4 k-points): 14 s on 4 vCPUs (AMD EPYC 9R45).", "Our DFT code, r²SCAN DFPT Γ-point phonons, permittivity and Born charges with their ground state (16 atoms, 120 k-points, further k-points of its own for the field's response): 9 s on one H100 GPU.", "pydefect, finite-size charge corrections, 35 runs: 1 to 4 s each on 4 vCPUs (AMD EPYC), summing to 80 s.", "Its runs, timed or not, include those on the perfect crystal, and any on an element, but not those behind its hull of competing phases."]}}